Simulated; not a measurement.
{"material": "GaN with Zn on 6.25% of the cation sites and compensating vacancies on 2.08% of the N sites, stress-free", "series": ["Wurtzites with 3 Zn on cation sites and 1 anion vacancy, in a cell of 48 formula units, stress-free: the host changes", "GaN with 3 X on cation sites and 1 anion vacancy, in a cell of 48 formula units, stress-free: the element X changes", "GaN with 3n Zn on cation sites and n anion vacancies, in a cell of 48 formula units, stress-free: the number n changes"], "method": "Plane-wave PAW DFT in our DFT code, with static nuclei, in a neutral periodic cell of 48 formula units, Ga45Zn3N47. Structures were searched with the learned potential PET-MAD, which also proposed the steps, and relaxed on r²SCAN+rVV10's forces at the k-point (¼, ¼, ¼). Values in r²SCAN, PBEsol and LDA are each relaxed again in that functional, on its own lattice, and HSE06's are single points on the r²SCAN+rVV10 structures. Energies, gaps and charges are taken on four k-points that include Γ, after a search for lower electronic states, which also tries spin in the main method, and in the others if the gap is narrow. A gap is between the last filled and the first empty level there, a defect's included. The smooth cutoff is centred at 570 eV, or 510 eV in HSE06. The cell's size and c/a are free, and it keeps its hexagonal or cubic shape. The cations are in one fixed quasi-random arrangement. Coordinations are Hoppe's effective ones, with their weighted bond lengths. PET-MAD tried each compensating vacancy or guest anion on each site in turn, separately in each stress-free phase. The layered structure is the wurtzite's own cell, relaxed with each column's mean buckling held at zero, so it needn't be a minimum. Rock salt and zinc blende have a quasi-random arrangement of their own. Two cells' levels are lined up by the mean electrostatic potential at their N atoms. There is no vibrational, surface or interface energy.", "known_errors": ["The checks against measurements give mean differences, for r²SCAN+rVV10 unless another method is named. Our marks were set beforehand. A value's is in brackets, and changes between compositions or stresses have to be within 50% of their size, with 80% going the right way.", "The lattice constant a, against AlScN and GaScN films: 0.8% off on 13 values (mark 1%); the changes are 31% off; 9 of 9 go the right way. This met our marks.", "The ratio c/a, against AlScN, AlBN, GaScN and ZnMgO films: 0.9% off on 20 values (mark 1.5%); the changes are 33% off; 12 of 12 go the right way. This met our marks.", "The HSE06 gap, against AlScN, AlBN, AlYN and ZnMgO films: 12% off on 13 values (mark 10%); the changes are 39% off; 7 of 8 go the right way. This missed our marks.", "The dopant's share past which rock salt is lower than wurtzite, against where it first appears in films: 33% off on 4 values (mark 25%). This missed our marks. It's 49% against 35 to 40% in AlScN, 37% against 58% in ZnMgO, and 19% against 30% in AlCrN.", "Other dopants weren't checked, nor the effects of vacancies or strain.", "VASP's r²SCAN+rVV10 differs by 1% on 7 energies (of 339 meV per formula unit on average).", "In undoped crystals, on 33 energies (of 350 meV per formula unit on average), the differences from the RPA are 3% for r²SCAN+rVV10, 5% for r²SCAN, 9% for PBEsol, 6% for LDA and 4% for HSE06.", "A doped cell's stress-free phases are searched twice, the second time harder. So a lower form may remain.", "Another quasi-random arrangement of the dopants changed 36 energies between phases by 5% on average, and 27 meV per formula unit at most."], "energy_over_the_wurtzite_phase_meV_per_formula_unit": {"layered hexagonal (held flat)": {"r²SCAN+rVV10": 442.8, "r²SCAN": 449.8, "PBEsol": 422.5, "LDA": 439.2, "HSE06": 446.0, "methods_agree_on_the_sign": "yes"}, "rock salt": {"r²SCAN+rVV10": 800.0, "r²SCAN": 854.8, "PBEsol": 773.7, "LDA": 791.4, "HSE06": 864.0, "methods_agree_on_the_sign": "yes"}, "zinc blende": {"r²SCAN+rVV10": 1.4, "r²SCAN": 1.9, "PBEsol": -0.3, "LDA": -1.3, "HSE06": 6.3, "methods_agree_on_the_sign": "too close to tell"}}, "lowest_of_these": {"r²SCAN+rVV10": "wurtzite or zinc blende (within 2 meV)", "r²SCAN": "wurtzite or zinc blende (within 2 meV)", "PBEsol": "zinc blende or wurtzite (within 2 meV)", "LDA": "zinc blende or wurtzite (within 2 meV)", "HSE06": "wurtzite"}, "changes": {"from": "GaN, stress-free", "the layered hexagonal (held flat) phase's energy over the wurtzite phase's, in meV per formula unit": {"r²SCAN+rVV10": -47.4, "r²SCAN": -45.6, "PBEsol": -45.6, "LDA": -47.8, "HSE06": -43.7, "methods_agree_on_the_sign": "yes"}, "the rock salt phase's energy over the wurtzite phase's, in meV per formula unit": {"r²SCAN+rVV10": -91.3, "r²SCAN": -92.3, "PBEsol": -86.8, "LDA": -89.2, "HSE06": -91.1, "methods_agree_on_the_sign": "yes"}, "the zinc blende phase's energy over the wurtzite phase's, in meV per formula unit": {"r²SCAN+rVV10": -12.3, "r²SCAN": -12.1, "PBEsol": -11.9, "LDA": -12.1, "HSE06": -12.6, "methods_agree_on_the_sign": "yes"}, "the wurtzite phase's gap, in eV": {"r²SCAN+rVV10": -1.27, "r²SCAN": -1.17, "PBEsol": -1.02, "LDA": -1.27, "HSE06": -1.4, "methods_agree_on_the_sign": "yes"}, "the wurtzite phase's last filled and first empty levels, in eV": {"HSE06": [0.09, -1.32]}}, "phases": {"wurtzite": {"search": "PET-MAD relaxed 91 starts, of which 91 kept this phase, and r²SCAN+rVV10 refined 6.", "r²SCAN+rVV10": {"a_A": 3.189, "c_A": 5.188, "c_over_a": 1.627, "mean_u": 0.3761, "least_and_most_buckling_of_a_column_A": [0.48, 0.71], "volume_per_cation_site_A3": 22.85, "by_element": {"Ga": {"coordination": 3.9, "bond_A": 1.94, "bader_charge_e": 1.66}, "Zn": {"coordination": 3.6, "bond_A": 1.993, "bader_charge_e": 1.08}, "N": {"coordination": 4.0, "bond_A": 1.943, "bader_charge_e": -1.66}}}, "r²SCAN": {"a_A": 3.197, "c_A": 5.199}, "PBEsol": {"a_A": 3.194, "c_A": 5.199}, "LDA": {"a_A": 3.164, "c_A": 5.153}, "gap_eV": {"r²SCAN+rVV10": 1.1, "r²SCAN": 1.19, "PBEsol": 0.87, "LDA": 0.86, "HSE06": 1.86}, "lowest_sites_found": [{"what": "anion vacancy", "bonded_sites": ["Ga", "Ga", "Ga", "Zn"], "nearest_dopant_A": 2.0}]}, "layered hexagonal (held flat)": {"r²SCAN+rVV10": {"a_A": 3.322, "c_A": 4.663, "c_over_a": 1.404, "mean_u": 0.5, "least_and_most_buckling_of_a_column_A": [0.0, 0.0], "volume_per_cation_site_A3": 22.28, "by_element": {"Ga": {"coordination": 3.6, "bond_A": 1.946, "bader_charge_e": 1.69}, "Zn": {"coordination": 3.5, "bond_A": 1.996, "bader_charge_e": 1.13}, "N": {"coordination": 3.7, "bond_A": 1.947, "bader_charge_e": -1.69}}}, "r²SCAN": {"a_A": 3.323, "c_A": 4.702}, "PBEsol": {"a_A": 3.326, "c_A": 4.688}, "LDA": {"a_A": 3.296, "c_A": 4.637}, "gap_eV": {"r²SCAN+rVV10": 0.92, "r²SCAN": 0.94, "PBEsol": 0.58, "LDA": 0.68, "HSE06": 1.62}, "last_filled_and_first_empty_levels'_shifts_from_the_wurtzite_phase_eV": {"HSE06": [0.42, 0.18]}}, "rock salt": {"search": "PET-MAD relaxed 91 starts, of which 91 kept this phase, and r²SCAN+rVV10 refined 12.", "r²SCAN+rVV10": {"a_A": 4.222, "volume_per_cation_site_A3": 18.82, "by_element": {"Ga": {"coordination": 5.8, "bond_A": 2.098, "bader_charge_e": 1.74}, "Zn": {"coordination": 5.9, "bond_A": 2.19, "bader_charge_e": 1.21}, "N": {"coordination": 5.9, "bond_A": 2.102, "bader_charge_e": -1.75}}}, "r²SCAN": {"a_A": 4.232}, "PBEsol": {"a_A": 4.233}, "LDA": {"a_A": 4.194}, "gap_eV": {"r²SCAN+rVV10": 0.85, "r²SCAN": 0.87, "PBEsol": 0.44, "LDA": 0.42, "HSE06": 1.59}, "last_filled_and_first_empty_levels'_shifts_from_the_wurtzite_phase_eV": {"HSE06": [0.19, -0.08]}, "lowest_sites_found": [{"what": "anion vacancy", "bonded_sites": ["Ga", "Ga", "Ga", "Ga", "Ga", "Ga"], "nearest_dopant_A": 4.7}]}, "zinc blende": {"search": "PET-MAD relaxed 91 starts, of which 91 kept this phase, and r²SCAN+rVV10 refined 2.", "r²SCAN+rVV10": {"a_A": 4.504, "volume_per_cation_site_A3": 22.84, "by_element": {"Ga": {"coordination": 3.9, "bond_A": 1.942, "bader_charge_e": 1.65}, "Zn": {"coordination": 3.3, "bond_A": 1.964, "bader_charge_e": 1.04}, "N": {"coordination": 4.0, "bond_A": 1.943, "bader_charge_e": -1.64}}}, "r²SCAN": {"a_A": 4.514}, "PBEsol": {"a_A": 4.512}, "LDA": {"a_A": 4.47}, "gap_eV": {"r²SCAN+rVV10": 1.02, "r²SCAN": 1.12, "PBEsol": 0.82, "LDA": 0.82, "HSE06": 1.79}, "last_filled_and_first_empty_levels'_shifts_from_the_wurtzite_phase_eV": {"HSE06": [0.09, 0.03]}, "lowest_sites_found": [{"what": "anion vacancy", "bonded_sites": ["Ga", "Ga", "Zn", "Zn"], "nearest_dopant_A": 2.0}]}}, "r²SCAN+rVV10_structure_of_the_wurtzite_phase": {"cell_A": [[9.568, 0.0, 0.0], [0.0, 11.048, 0.0], [0.0, 0.0, 10.376]], "fractional_positions": {"Ga": "0.0011 0.0008 0.0004; 0.1674 0.2505 0.9993; 0.0014 0.1672 0.2482; 0.1665 0.4166 0.2497; 0.0065 0.0033 0.4998; 0.1690 0.2511 0.4998; 0.0013 0.1676 0.7501; 0.1687 0.4164 0.7501; 0.0003 0.4992 0.0002; 0.1665 0.7502 0.0008; 0.9991 0.6665 0.2471; 0.1668 0.9162 0.2497; 0.9997 0.4975 0.5025; 0.1654 0.7505 0.4998; 0.0020 0.6644 0.7521; 0.1679 0.9175 0.7510; 0.3329 0.0008 0.9998; 0.4999 0.2507 0.0000; 0.3327 0.1669 0.2494; 0.4999 0.4154 0.2469; 0.4967 0.2443 0.5008; 0.3347 0.1657 0.7495; 0.3343 0.4991 0.0005; 0.4979 0.7507 0.9984; 0.3333 0.6667 0.2472; 0.4998 0.9166 0.2473; 0.3318 0.4991 0.5026; 0.4675 0.7684 0.5110; 0.3301 0.6638 0.7516; 0.4993 0.9206 0.7528; 0.6669 0.0010 0.0003; 0.8333 0.2493 0.9996; 0.6666 0.1665 0.2491; 0.8332 0.4153 0.2477; 0.6665 0.0006 0.5016; 0.8355 0.2448 0.5003; 0.6650 0.1678 0.7497; 0.8351 0.4163 0.7516; 0.6654 0.4975 0.9993; 0.8347 0.7513 0.9990; 0.8344 0.9178 0.2476; 0.6658 0.4674 0.5116; 0.8645 0.7677 0.5110; 0.6660 0.6664 0.7490; 0.8338 0.9208 0.7523", "Zn": "0.3305 0.0032 0.5010; 0.4966 0.4151 0.7528; 0.6661 0.6669 0.2180", "N": "0.0010 0.0013 0.1880; 0.1665 0.2511 0.1871; 0.0020 0.1674 0.4371; 0.1651 0.4182 0.4378; 0.0006 0.0007 0.6879; 0.1672 0.2501 0.6881; 0.0003 0.1669 0.9379; 0.1665 0.4172 0.9384; 0.9994 0.4998 0.1887; 0.1660 0.7490 0.1885; 0.9967 0.6634 0.4375; 0.1613 0.9120 0.4356; 0.0002 0.4994 0.6892; 0.1650 0.7506 0.6878; 0.9999 0.6662 0.9385; 0.1659 0.9161 0.9395; 0.3326 0.0004 0.1881; 0.5001 0.2483 0.1886; 0.3318 0.1719 0.4343; 0.4984 0.4172 0.4368; 0.3330 0.9986 0.6944; 0.5003 0.2445 0.6854; 0.3333 0.1671 0.9388; 0.4995 0.4166 0.9452; 0.3327 0.5000 0.1898; 0.4933 0.7528 0.1860; 0.3323 0.6659 0.4371; 0.5095 0.9134 0.4339; 0.3277 0.5030 0.6863; 0.4987 0.7506 0.6894; 0.3320 0.6664 0.9382; 0.5008 0.9172 0.9397; 0.6674 0.0000 0.1881; 0.8342 0.2487 0.1880; 0.6674 0.1660 0.4376; 0.8345 0.4140 0.4373; 0.6677 0.9995 0.6889; 0.8336 0.2500 0.6880; 0.6668 0.1667 0.9380; 0.8337 0.4163 0.9385; 0.6675 0.4941 0.1890; 0.8392 0.7539 0.1874; 0.8342 0.9194 0.4375; 0.6732 0.5038 0.6858; 0.8342 0.7518 0.6892; 0.6668 0.6669 0.9376; 0.8339 0.9177 0.9386"}}, "run_times": ["one phase's search with PET-MAD, and its r²SCAN+rVV10 relaxations in our DFT code, 6 runs (95 atoms): 300 to 826 s each on 8 vCPUs (Intel Xeon).", "one route's r²SCAN+rVV10 relaxations and elastic bands in our DFT code, with starts and steps from PET-MAD (95 atoms): 758 s on 8 vCPUs (AMD EPYC).", "r²SCAN+rVV10 single points in our DFT code, with a search for lower electronic states and Bader charges (95 atoms): 735 s on 8 vCPUs (AMD EPYC).", "the phases, bands and saddle relaxed again in r²SCAN, in our DFT code, with steps from PET-MAD (95 atoms): 919 s on 8 vCPUs (Intel Xeon).", "r²SCAN single points in our DFT code, with a search for lower electronic states (95 atoms): 159 s on 8 vCPUs (AMD EPYC).", "the phases, bands and saddle relaxed again in PBEsol, in our DFT code, with steps from PET-MAD (95 atoms): 1,032 s on 8 vCPUs (Intel Xeon).", "PBEsol single points in our DFT code, with a search for lower electronic states (95 atoms): 881 s on 8 vCPUs (Intel Xeon).", "the phases, bands and saddle relaxed again in LDA, in our DFT code, with steps from PET-MAD (95 atoms): 444 s on 8 vCPUs (Intel Xeon).", "LDA single points in our DFT code, with a search for lower electronic states (95 atoms): 302 s on 8 vCPUs (AMD EPYC).", "HSE06 single points in our DFT code, with a search for lower electronic states (95 atoms): 130 s on one H100."]}